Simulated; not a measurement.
{"formula": "BaZn3F9", "space_group": "P6/mmm", "property": "Bader charges", "method": {"name": "r²SCAN, with Bader's analysis of the density", "program": "our DFT code", "known_error": "In our tests on over 100 crystals, our DFT code's and VASP's mean charges of an element differed by 0.01 e in the median, and by about 0.3 e at most, in perchlorates, where our DFT code's match a calculation with all the electrons."}, "notes": ["A Bader charge is not an oxidation state: in a salt it's usually smaller, and in an alloy it also counts how the atoms share the space.", "Our own script averages the atoms' charges, and gives any maximum of the density on a bond between two like atoms of a non-metal or metalloid to those atoms.", "Electrons between the atoms, as in an electride, count as an atom's unless the density has a maximum there.", "The remaining notes are on the crystal's structure and ground state.", "Without a U, r²SCAN can turn an insulating oxide or halide with moments into a metal.", "r²SCAN can give a metal moments that are too large, or that the real one lacks, and can choose the wrong order."], "caution": "The crystal's structure or ground state is in some doubt; see the notes after the results.", "structure": {"cell": {"a": 7.319, "c": 3.859}, "sites": [["Ba", "1a", 0, 0, 0], ["Zn", "3g", 0.5, 0, 0.5], ["F", "3f", 0.5, 0, 0], ["F", "6m", 0.1907, 0.3814, 0.5]], "relaxed_in": "r²SCAN", "starting_structure": "a calculated one from the Alexandria database"}, "values": {"mean_charges_e": {"Ba": 1.8, "Zn": 1.63, "F": -0.74}, "mean_basin_volumes_Å3": {"Ba": 27.4, "Zn": 8.0, "F": 14.1}}, "ground_state": {"method": "r²SCAN", "program": "our DFT code", "energy_above_hull_meV_per_atom": 100, "magnetic_order": "ferromagnetic", "kind_of_order_is_decided_in_this_method": false}, "notes_on_the_results": {"notes": ["The remaining notes are on the crystal's structure and ground state.", "The magnetic order is undecided, since no order with opposed spins was tried.", "The ground state's Fermi level lies about 0.4 eV below a gap of about 4.4 eV, with 1 hole between them for every 13 atoms."]}, "run_times": {"this_property": ["Our DFT code, r²SCAN single point with Bader charges (13 atoms, 637 k-points, spin-polarised): 16 s on 16 vCPUs (AMD EPYC)."]}}